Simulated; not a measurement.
{"material": "β-AlIn₀.₂₅Ga₀.₇₅O₃/β-Al₀.₂₅Ga₁.₇₅O₃ on β-Ga₂O₃(001)", "family": "junctions of β-Ga₂O₃'s alloys", "design": {"substrate": "beta-Ga2O3", "face": "001", "first": "beta-AlIn0.25Ga0.75O3", "second": "beta-Al0.25Ga1.75O3"}, "junction": "β-AlIn₀.₂₅Ga₀.₇₅O₃/β-Al₀.₂₅Ga₁.₇₅O₃ on β-Ga₂O₃(001)", "structure": "β-gallia", "substrate": "β-Ga₂O₃", "face": "(001)", "method": {"program": "dft", "version": "0.2.0 for most permittivities and relaxations of superlattices", "settings": "PAW at 520 eV. Each layer is relaxed in r²SCAN as a strained bulk crystal. Its band edges are those of a dielectric-dependent hybrid, which is PBE0 with its share of exact exchange set once to the inverse of the layer's electronic permittivity in r²SCAN. r²SCAN adds the shifts from a finer k-mesh and from spin–orbit coupling. The potentials at the atoms of an r²SCAN superlattice line up the two layers, whose middles are held while the interfaces relax, and the barriers are the mean of its two interfaces'."}, "check_against_measurements": {"summary": "The barrier for electrons was compared with 10 measured junctions of β-(Al,Ga)₂O₃ on β-Ga₂O₃ (Bhuiyan et al., 2020, 2021 and 2023; Wakabayashi et al., 2018), each a valence offset from photoemission plus measured gaps, with up to 52% Al, which was rounded to eighths. Its mean error was 0.07 eV in a value and 0.12 eV in a change between two junctions, but nine of the ten come from one laboratory and are uncertain by 0.15 to 0.2 eV, and four are on (100), which isn't offered here since its calculated value depends by up to 0.2 eV on where the alloy's cell is cut. The barrier for holes, on which the type of alignment rests, failed its check, and the face's effect, alloys with In or more Al, other substrates and the gaps are unchecked.", "properties": {"barrier for electrons": {"bar": "met", "least_change_taken_as_resolved": "0.2 eV"}}, "failed": {"barrier for holes": "an error in a change of 0.133 eV, against a bar of 0.06 and 0.125 for predicting no change"}}, "warnings": "An alloy is one small ordered cell, the interfaces are undoped, and the atoms don't vibrate. Whether a layer could be grown, or would relax its strain, separate or take another structure, is untested.", "definitions": "The barrier for electrons is the second layer's conduction edge less the first's, and that for holes is the first's valence edge less the second's. Of the four methods, the last is the result, and the only one that the check against measurements speaks of. The substrate only sets the lattice in the plane. Strain is positive under tension, against a lattice that in an alloy is interpolated linearly between calculated ones.", "barriers_from_the_first_layer_into_the_second_eV": {"r²SCAN": {"electrons": -0.338, "holes": 0.056}, "HSE06": {"electrons": -0.282, "holes": 0.037}, "dielectric-dependent hybrid": {"electrons": -0.362, "holes": -0.113}, "that hybrid with spin–orbit coupling": {"electrons": -0.362, "holes": -0.113}}, "calculated_alignment": "straddling (type I)", "layers": [{"material": "β-AlIn₀.₂₅Ga₀.₇₅O₃", "is_an_ordered_model_of_an_alloy": true, "strains_along_the_cell_vectors_in_the_plane_percent": [0.34, 0.6], "principal_strains_in_the_plane_percent": [0.34, 0.6], "strain_along_the_growth_percent": 0.02, "mean_bonds_A": {"In–O": 2.133, "Al–O": 1.958, "Ga–O in tetrahedra": 1.843, "Al–O in tetrahedra": 1.798}, "electronic_permittivity_r2scan": 3.4, "share_of_exact_exchange": 0.294, "orbitals_of_the_edges_r2scan": {"valence": {"O 2p": 0.98, "Al 3p": 0.007}, "conduction": {"O 2s": 0.285, "O 2p": 0.09, "In 5s": 0.163, "Al 3s": 0.141, "Al 3p": 0.008, "Ga 4s": 0.298, "Ga 4p": 0.011}}, "gap_eV": {"r²SCAN": 3.428, "HSE06": 4.528, "dielectric-dependent hybrid": 5.705, "that hybrid with spin–orbit coupling": 5.706}, "structure_before_relaxing_A": {"symbols": ["O", "O", "O", "O", "O", "O", "O", "O", "O", "O", "O", "O", "In", "Al", "Al", "Al", "Ga", "Ga", "Al", "Ga"], "cell": [[12.254, 0.0, 0.0], [0.0, 3.039, 0.0], [-1.336968, 0.0, 5.59338]], "positions": [[1.874844, 0.0, 0.615272], [8.001844, 1.5195, 0.615272], [5.734383, 0.0, 1.437499], [11.861383, 1.5195, 1.437499], [9.549803, 0.0, 2.444307], [3.422803, 1.5195, 2.444307], [1.367229, 0.0, 3.149073], [7.494229, 1.5195, 3.149073], [5.182649, 0.0, 4.155881], [-0.944351, 1.5195, 4.155881], [9.042189, 0.0, 4.978108], [2.915189, 1.5195, 4.978108], [7.667832, 0.0, 1.756321], [1.540832, 1.5195, 1.756321], [3.2492, 0.0, 3.837059], [9.3762, 1.5195, 3.837059], [10.877062, 0.0, 1.146643], [4.750062, 1.5195, 1.146643], [0.039971, 0.0, 4.446737], [6.166971, 1.5195, 4.446737]]}, "structure_after_relaxing_A": {"symbols": ["O", "O", "O", "O", "O", "O", "O", "O", "O", "O", "O", "O", "In", "Al", "Al", "Al", "Ga", "Ga", "Al", "Ga"], "cell": [[12.254, 0.0, 0.0], [0.0, 3.039, 0.0], [-1.364949, 0.0, 5.610081]], "positions": [[1.808498, -0.0, 0.628786], [8.062343, 1.5195, 0.449334], [5.549561, -0.0, 1.362274], [11.947507, 1.5195, 1.499186], [9.696151, 0.0, 2.585628], [3.280902, 1.5195, 2.424053], [1.323047, 0.0, 3.18944], [7.573299, 1.5195, 3.324732], [5.024516, -0.0, 4.069079], [-0.863405, 1.5195, 4.240755], [9.226523, 0.0, 5.025425], [2.862748, 1.5195, 4.87673], [7.638249, 0.0, 1.789975], [1.497318, 1.5195, 1.775201], [3.146693, -0.0, 3.775803], [9.518249, 1.5195, 3.940424], [10.962778, 0.0, 1.209704], [4.560735, 1.5195, 1.061605], [0.041954, 0.0, 4.493204], [6.032838, 1.5195, 4.379474]]}}, {"material": "β-Al₀.₂₅Ga₁.₇₅O₃", "is_an_ordered_model_of_an_alloy": true, "strains_along_the_cell_vectors_in_the_plane_percent": [0.46, 0.53], "principal_strains_in_the_plane_percent": [0.46, 0.53], "strain_along_the_growth_percent": -0.31, "mean_bonds_A": {"Al–O": 1.949, "Ga–O": 1.999, "Ga–O in tetrahedra": 1.846}, "electronic_permittivity_r2scan": 3.67, "share_of_exact_exchange": 0.272, "orbitals_of_the_edges_r2scan": {"valence": {"O 2p": 0.985, "Ga 4p": 0.006, "Ga 3d": 0.006}, "conduction": {"O 2s": 0.313, "O 2p": 0.026, "Al 3s": 0.04, "Ga 4s": 0.609, "Ga 4p": 0.011}}, "gap_eV": {"r²SCAN": 3.146, "HSE06": 4.284, "dielectric-dependent hybrid": 5.231, "that hybrid with spin–orbit coupling": 5.231}, "structure_before_relaxing_A": {"symbols": ["O", "O", "O", "O", "O", "O", "O", "O", "O", "O", "O", "O", "Al", "Ga", "Ga", "Ga", "Ga", "Ga", "Ga", "Ga"], "cell": [[12.254, 0.0, 0.0], [0.0, 3.039, 0.0], [-1.379751, 0.0, 5.600458]], "positions": [[1.870137, 0.0, 0.61605], [7.997137, 1.5195, 0.61605], [5.723388, 0.0, 1.439318], [11.850388, 1.5195, 1.439318], [9.531107, 0.0, 2.4474], [3.404107, 1.5195, 2.4474], [1.343142, 0.0, 3.153058], [7.470142, 1.5195, 3.153058], [5.150861, 0.0, 4.16114], [-0.976139, 1.5195, 4.16114], [9.004112, 0.0, 4.984407], [2.877112, 1.5195, 4.984407], [7.654398, 0.0, 1.758544], [1.527398, 1.5195, 1.758544], [3.219851, 0.0, 3.841914], [9.346851, 1.5195, 3.841914], [10.868291, 0.0, 1.148094], [4.741291, 1.5195, 1.148094], [0.005958, 0.0, 4.452364], [6.132958, 1.5195, 4.452364]]}, "structure_after_relaxing_A": {"symbols": ["O", "O", "O", "O", "O", "O", "O", "O", "O", "O", "O", "O", "Al", "Ga", "Ga", "Ga", "Ga", "Ga", "Ga", "Ga"], "cell": [[12.254, 0.0, 0.0], [0.0, 3.039, 0.0], [-1.396486, 0.0, 5.599711]], "positions": [[1.843575, 0.0, 0.601526], [7.944416, 1.5195, 0.662049], [5.793474, 0.0, 1.457774], [11.838712, 1.5195, 1.433347], [9.459689, 0.0, 2.403429], [3.411451, 1.5195, 2.442727], [1.345476, 0.0, 3.159349], [7.452186, 1.5195, 3.119068], [5.154377, -0.0, 4.171498], [-1.017407, 1.5195, 4.142018], [8.970772, 0.0, 4.974599], [2.899218, 1.5195, 5.010889], [7.633197, -0.0, 1.765073], [1.512568, 1.5195, 1.756513], [3.24458, 0.0, 3.853358], [9.325012, 1.5195, 3.817096], [10.842099, -0.0, 1.146138], [4.790543, 1.5195, 1.178612], [-0.018542, 0.0, 4.432052], [6.149741, 1.5195, 4.47]]}}], "superlattice": {"thicknesses_A": {"β-Al₀.₂₅Ga₁.₇₅O₃": 14.0, "β-AlIn₀.₂₅Ga₀.₇₅O₃": 14.0}, "atoms_held": [1, 4, 7, 10, 13, 16, 19, 21, 23, 25, 26, 28, 31, 34, 37, 39, 41, 44, 46, 48, 51, 53, 54, 56, 58, 60, 63, 66, 69, 72, 75, 78, 80, 82, 85, 88, 91, 93, 95, 98], "structure_before_relaxing_A": {"symbols": ["O", "O", "O", "O", "O", "O", "O", "O", "O", "O", "O", "O", "O", "O", "O", "O", "O", "O", "O", "O", "O", "O", "O", "O", "O", "O", "O", "O", "O", "O", "Al", "Al", "Al", "Ga", "Ga", "Ga", "Ga", "Ga", "Ga", "Ga", "Ga", "Ga", "Ga", "Ga", "Ga", "Ga", "Ga", "Ga", "Ga", "Ga", "O", "O", "O", "O", "O", "O", "O", "O", "O", "O", "O", "O", "O", "O", "O", "O", "O", "O", "O", "O", "O", "O", "O", "O", "O", "O", "O", "O", "O", "O", "In", "In", "Al", "Al", "Al", "Al", "Al", "Al", "Al", "Al", "Ga", "Ga", "Ga", "Ga", "Al", "Al", "Al", "Ga", "Ga", "Ga"], "cell": [[12.254, 0.0, 0.0], [0.0, 3.039, 0.0], [5.350412, 0.0, 28.02448]], "positions": [[1.843575, 0.0, 0.601526], [12.701089, 0.0, 6.201237], [11.304603, 0.0, 11.800948], [7.944416, 1.5195, 0.662049], [6.54793, 1.5195, 6.26176], [5.151444, 1.5195, 11.861471], [5.793474, 0.0, 1.457774], [4.396988, 0.0, 7.057485], [3.000502, 0.0, 12.657196], [11.838712, 1.5195, 1.433347], [10.442226, 1.5195, 7.033058], [9.04574, 1.5195, 12.632769], [9.459689, 0.0, 2.403429], [8.063203, 0.0, 8.00314], [6.666717, 0.0, 13.602851], [3.411451, 1.5195, 2.442727], [2.014965, 1.5195, 8.042438], [12.872479, 1.5195, 13.642149], [1.345476, 0.0, 3.159349], [12.20299, 0.0, 8.75906], [7.452186, 1.5195, 3.119068], [6.0557, 1.5195, 8.718779], [5.154377, 0.0, 4.171498], [3.757891, 0.0, 9.771209], [11.236593, 1.5195, 4.142018], [9.840107, 1.5195, 9.741729], [8.970772, 0.0, 4.974599], [7.574286, 0.0, 10.57431], [2.899218, 1.5195, 5.010889], [13.756732, 1.5195, 10.6106], [7.633197, 0.0, 1.765073], [6.236711, 0.0, 7.364784], [4.840225, 0.0, 12.964495], [1.512568, 1.5195, 1.756513], [12.370082, 1.5195, 7.356224], [10.973596, 1.5195, 12.955935], [3.24458, 0.0, 3.853358], [1.848094, 0.0, 9.453069], [9.325012, 1.5195, 3.817096], [7.928526, 1.5195, 9.416807], [10.842099, 0.0, 1.146138], [9.445613, 0.0, 6.745849], [8.049127, 0.0, 12.34556], [4.790543, 1.5195, 1.178612], [3.394057, 1.5195, 6.778323], [14.251571, 1.5195, 12.378034], [12.235458, 0.0, 4.432052], [10.838972, 0.0, 10.031763], [6.149741, 1.5195, 4.47], [4.753255, 1.5195, 10.069711], [9.888809, 0.0, 17.433104], [8.52386, 0.0, 23.043185], [3.888654, 1.5195, 17.253652], [14.777705, 1.5195, 22.863733], [13.629872, 0.0, 18.166592], [12.264923, 0.0, 23.776673], [7.773818, 1.5195, 18.303504], [6.408869, 1.5195, 23.913585], [5.522462, 0.0, 19.389946], [16.411513, 0.0, 25.000027], [11.361213, 1.5195, 19.228371], [9.996264, 1.5195, 24.838452], [10.768307, 0.0, 14.383677], [9.403358, 0.0, 19.993758], [8.038409, 0.0, 25.603839], [4.764559, 1.5195, 14.518969], [15.65361, 1.5195, 20.12905], [14.288661, 1.5195, 25.739131], [14.469776, 0.0, 15.263316], [13.104827, 0.0, 20.873397], [11.739878, 0.0, 26.483478], [8.581855, 1.5195, 15.434992], [7.216906, 1.5195, 21.045073], [5.851957, 1.5195, 26.655154], [6.417783, 0.0, 16.219662], [5.052834, 0.0, 21.829743], [15.941885, 0.0, 27.439824], [12.308008, 1.5195, 16.070967], [10.943059, 1.5195, 21.681048], [9.57811, 1.5195, 27.291129], [15.71856, 0.0, 18.594293], [14.353611, 0.0, 24.204374], [9.577629, 1.5195, 18.579519], [8.21268, 1.5195, 24.1896], [12.591953, 0.0, 14.97004], [11.227004, 0.0, 20.580121], [9.862055, 0.0, 26.190202], [6.709509, 1.5195, 15.134661], [5.34456, 1.5195, 20.744742], [16.233611, 1.5195, 26.354823], [6.789089, 0.0, 18.014022], [5.42414, 0.0, 23.624103], [12.641046, 1.5195, 17.865923], [11.276097, 1.5195, 23.476004], [9.487214, 0.0, 15.687441], [8.122265, 0.0, 21.297522], [6.757316, 0.0, 26.907603], [3.224098, 1.5195, 15.573711], [14.113149, 1.5195, 21.183792], [12.7482, 1.5195, 26.793873]]}, "structure_after_relaxing_A": {"symbols": ["O", "O", "O", "O", "O", "O", "O", "O", "O", "O", "O", "O", "O", "O", "O", "O", "O", "O", "O", "O", "O", "O", "O", "O", "O", "O", "O", "O", "O", "O", "Al", "Al", "Al", "Ga", "Ga", "Ga", "Ga", "Ga", "Ga", "Ga", "Ga", "Ga", "Ga", "Ga", "Ga", "Ga", "Ga", "Ga", "Ga", "Ga", "O", "O", "O", "O", "O", "O", "O", "O", "O", "O", "O", "O", "O", "O", "O", "O", "O", "O", "O", "O", "O", "O", "O", "O", "O", "O", "O", "O", "O", "O", "In", "In", "Al", "Al", "Al", "Al", "Al", "Al", "Al", "Al", "Ga", "Ga", "Ga", "Ga", "Al", "Al", "Al", "Ga", "Ga", "Ga"], "cell": [[12.254, 0.0, 0.0], [0.0, 3.039, 0.0], [5.350412, 0.0, 28.02448]], "positions": [[1.823212, 0.0, 0.54006], [12.701089, 0.0, 6.201237], [11.282074, -0.0, 11.828042], [7.896174, 1.5195, 0.655004], [6.54793, 1.5195, 6.26176], [5.193447, 1.5195, 11.879804], [5.769403, 0.0, 1.425277], [4.396988, 0.0, 7.057485], [3.031432, 0.0, 12.686875], [11.850686, 1.5195, 1.491769], [10.442226, 1.5195, 7.033058], [9.036924, 1.5195, 12.638713], [9.44787, -0.0, 2.391264], [8.063203, 0.0, 8.00314], [6.722532, -0.0, 13.690303], [3.406667, 1.5195, 2.411134], [2.014965, 1.5195, 8.042438], [12.858641, 1.5195, 13.657024], [1.351597, 0.0, 3.155002], [12.20299, 0.0, 8.75906], [7.444589, 1.5195, 3.114602], [6.0557, 1.5195, 8.718779], [5.152605, 0.0, 4.163863], [3.757891, 0.0, 9.771209], [11.228816, 1.5195, 4.157838], [9.840107, 1.5195, 9.741729], [8.970772, 0.0, 4.974599], [7.572814, -0.0, 10.583295], [2.899218, 1.5195, 5.010889], [13.766999, 1.5195, 10.625073], [7.608513, -0.0, 1.768076], [6.236711, 0.0, 7.364784], [4.900276, 0.0, 13.002052], [1.523883, 1.5195, 1.720744], [12.370082, 1.5195, 7.356224], [10.945376, 1.5195, 12.99004], [3.236344, 0.0, 3.843034], [1.848094, 0.0, 9.453069], [9.323606, 1.5195, 3.81438], [7.928526, 1.5195, 9.416807], [10.869835, 0.0, 1.172968], [9.445613, 0.0, 6.745849], [8.04436, -0.0, 12.358284], [4.7655, 1.5195, 1.121975], [3.394057, 1.5195, 6.778323], [14.257582, 1.5195, 12.393975], [12.235458, 0.0, 4.432052], [10.839429, -0.0, 10.046534], [6.149741, 1.5195, 4.47], [4.759599, 1.5195, 10.083525], [9.86288, -0.0, 17.417782], [8.52386, 0.0, 23.043185], [3.930685, 1.5195, 17.245986], [14.777705, 1.5195, 22.863733], [13.629872, 0.0, 18.166592], [12.260621, 0.0, 23.7658], [7.773818, 1.5195, 18.303504], [6.418205, 1.5195, 23.92228], [5.522462, 0.0, 19.389946], [16.394531, 0.0, 24.978501], [11.361213, 1.5195, 19.228371], [10.014171, 1.5195, 24.859873], [10.788908, -0.0, 14.429158], [9.403358, 0.0, 19.993758], [8.067203, 0.0, 25.619031], [4.753773, 1.5195, 14.357336], [15.65361, 1.5195, 20.12905], [14.279305, 1.5195, 25.772795], [14.518467, 0.0, 15.312759], [13.104827, 0.0, 20.873397], [11.799555, 0.0, 26.512921], [8.532035, 1.5195, 15.374814], [7.216906, 1.5195, 21.045073], [5.822618, 1.5195, 26.619306], [6.38338, -0.0, 16.180963], [5.052834, 0.0, 21.829743], [15.897489, -0.0, 27.402783], [12.329061, 1.5195, 16.081902], [10.943059, 1.5195, 21.681048], [9.679723, 1.5195, 27.354429], [15.71856, 0.0, 18.594293], [14.328641, -0.0, 24.216381], [9.577629, 1.5195, 18.579519], [8.232985, 1.5195, 24.198187], [12.654424, 0.0, 15.001548], [11.227004, 0.0, 20.580121], [9.911336, 0.0, 26.235767], [6.625968, 1.5195, 15.069965], [5.34456, 1.5195, 20.744742], [16.205739, 1.5195, 26.32671], [6.777761, 0.0, 17.990304], [5.42414, 0.0, 23.624103], [12.648777, 1.5195, 17.872296], [11.276097, 1.5195, 23.476004], [9.444272, -0.0, 15.677191], [8.122265, 0.0, 21.297522], [6.733856, 0.0, 26.84799], [3.298939, 1.5195, 15.54113], [14.113149, 1.5195, 21.183792], [12.782855, 1.5195, 26.912234]]}}, "run_times": ["r²SCAN relaxation of a strained layer in the DFT code, 2 runs (20 atoms): 27 to 57 s each on 16 vCPUs (AMD EPYC, Intel Xeon).", "r²SCAN bands and permittivity of a strained layer in the DFT code, 2 runs (20 atoms): 83 to 188 s each on 16 vCPUs (AMD EPYC).", "r²SCAN, HSE06, dielectric-dependent hybrid and spin–orbit levels of a strained layer in the DFT code, 2 runs (20 atoms): 96 to 134 s each on 16 vCPUs (AMD EPYC, Intel Xeon).", "r²SCAN relaxation of the superlattice (100 atoms): 114 s on 16 vCPUs (Intel Xeon)."]}